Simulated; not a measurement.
{"formula": "LiGdP4O12", "space_group": "C2/c", "property": "lattice thermal conductivity", "of": {"temperature_K": 300}, "method": {"name": "the phonons' Boltzmann equation with three-phonon, four-phonon and isotope scattering but none by spins, and wave-like tunnelling between branches, on forces from r²SCAN", "program": "The DFT code, phono3py 4.13 and FourPhonon 1.3, with our own scripts for the force constants", "known_error": "In our test of r²SCAN near 300 K on 44 crystals that are bonded in three dimensions, it lay typically 13% above single crystals' measured values and 50% above polycrystals', and one in ten was off by a factor of 2. None of those was a metal or a magnet, or held hydrogen."}, "notes": ["The crystal is taken as perfectly ordered, and any mixing of its elements on one kind of site, as in a solid solution, would usually lower the conductivity, and greatly if their masses differ widely.", "The conductivity is a mean over directions, for the perfect lattice as it is at 0 K, whether or not that survives to this temperature.", "The force constants were fitted to the forces in 70 randomly displaced supercells, with Born charges found by perturbation theory with PBEsol, on the crystal as relaxed in that.", "The forces are those of the ferromagnetic state that was calculated, at 0 K. Heat that the spins carry is left out, and so is their scattering of phonons. That scattering would lower the lattice's part, above all where the spins are disordered. In our test at 300 K, MnF₂, MnO and MnTe, and NiO and Fe₂O₃ with a U, came out at 0.7 to 1.4 times their measured conductivities, but Cr₂O₃ at 3.4 times.", "The strongest bonds set the cubic forces' share, which says little of a loosely held atom.", "The carriers' medians are weighted by the heat that each mode carries, and that of the free path needn't be the product of the other two. These medians follow whichever modes still carry the heat, so more scattering can raise them.", "Branches are counted from the lowest at each wavevector.", "The phonons' mesh has 150 wavevectors, and a listed mode's share of the heat is that of all its equivalent wavevectors together. The modes nearest Γ also stand for the longer waves that the mesh misses, so their shares, and those of the lowest frequencies, depend on the mesh.", "Tunnelling between branches is in the conductivity, and is left out of the shares of the heat and of the medians.", "An element's sites are numbered in the order in which the structure lists them.", "The heat capacity and the diffusivity too are the vibrations' alone.", "Wavevectors q are in the reciprocal axes of the conventional cell.", "The remaining notes are on the crystal's structure and ground state.", "The gap in r²SCAN is typically 20 to 30% too narrow, by our tests.", "r²SCAN can choose the wrong magnetic order, or give one to a crystal that really has none."], "caution": "The crystal's structure or ground state is in some doubt; see the notes after the results.", "structure": {"cell": {"a": 16.359, "b": 7.04, "c": 9.668, "beta": 126.28}, "sites": [["Li", "4e", 0, 0.2048, 0.25], ["Gd", "4e", 0, 0.7018, 0.25], ["P", "8f", 0.1377, 0.0549, 0.614], ["P", "8f", 0.1471, 0.3464, 0.1973], ["O", "8f", 0.0649, 0.0049, 0.4277], ["O", "8f", 0.0716, 0.41, 0.2269], ["O", "8f", 0.1136, 0.2187, 0.6815], ["O", "8f", 0.1289, 0.3846, 0.03], ["O", "8f", 0.1579, 0.1219, 0.233], ["O", "8f", 0.2445, 0.082, 0.6456]], "relaxed_in": "r²SCAN", "starting_structure": "a calculated one from the Materials Project"}, "values": {"conductivity_W_per_m_K": 2.9, "conductivity_by_axis_W_per_m_K": {"a": 3.1, "b": 2.8, "c": 2.7}, "principal_conductivities_W_per_m_K": [2.7, 2.8, 3.3], "isotopically_pure_conductivity_W_per_m_K": 2.9, "conductivity_in_100_nm_grains_W_per_m_K": 2.2, "conductivity_by_axis_within_one_100_nm_grain_W_per_m_K": {"a": 2.2, "b": 2.3, "c": 1.9}, "frequency_below_which_heat_is_carried_in_100_nm_grains_cm-1": {"50%": 62, "90%": 328}, "percent_of_heat_by_the_lowest_three_branches_in_100_nm_grains": 65, "lattice_thermal_diffusivity_mm2_per_s": 1.4, "isochoric_heat_capacity_MJ_per_m3_K": 2.09, "heat_carriers": {"median_free_path_nm": 33, "median_speed_km_per_s": 2.9, "median_lifetime_ps": 9.1, "percent_of_heat_capacity_that_carries_half_the_heat": 0.61}, "frequency_below_which_heat_is_carried_cm-1": {"50%": 51, "90%": 170}, "percent_of_heat_by_frequency_cm-1": {"0 to 50": 43, "50 to 100": 39, "100 to 150": 6, "150 to 200": 3, "200 to 250": 0, "250 to 300": 0, "300 to 350": 1, "350 to 400": 1, "400 to 450": 1, "over 450": 5}, "percent_of_heat_by_branch": {"1": 22, "2": 29, "3": 24, "4": 4, "5": 2, "6": 1, "7 to 108": 18}, "modes_that_carry_the_most_heat": [{"branch": 3, "at": "q = (1/3, 0, 0)", "equivalent_wavevectors": 2, "frequency_cm-1": 51, "speed_km_per_s": 5.5, "lifetime_ps": 20, "percent_of_heat": 4.8}, {"branch": 2, "at": "q = (1/15, 0, −1/5)", "equivalent_wavevectors": 2, "frequency_cm-1": 23, "speed_km_per_s": 3.1, "lifetime_ps": 65, "percent_of_heat": 4.5}, {"branch": 1, "at": "q = (2/5, 0, −1/5)", "equivalent_wavevectors": 2, "frequency_cm-1": 25, "speed_km_per_s": 2.9, "lifetime_ps": 53, "percent_of_heat": 3.7}, {"branch": 2, "at": "q = (1/15, 1/5, −1/5)", "equivalent_wavevectors": 4, "frequency_cm-1": 43, "speed_km_per_s": 3.8, "lifetime_ps": 13, "percent_of_heat": 3.0}, {"branch": 3, "at": "q = (1/15, 0, −1/5)", "equivalent_wavevectors": 2, "frequency_cm-1": 40, "speed_km_per_s": 5.1, "lifetime_ps": 16, "percent_of_heat": 3.0}, {"branch": 3, "at": "q = (2/5, 0, −1/5)", "equivalent_wavevectors": 2, "frequency_cm-1": 46, "speed_km_per_s": 5.0, "lifetime_ps": 14, "percent_of_heat": 2.9}, {"branch": 3, "at": "q = (0, 1/5, 0)", "equivalent_wavevectors": 2, "frequency_cm-1": 57, "speed_km_per_s": 5.5, "lifetime_ps": 9.0, "percent_of_heat": 2.9}, {"branch": 3, "at": "q = (1/15, 1/5, −1/5)", "equivalent_wavevectors": 4, "frequency_cm-1": 62, "speed_km_per_s": 4.9, "lifetime_ps": 6.8, "percent_of_heat": 2.6}], "heat_capacity_weighted_anharmonic_linewidth_percent_of_frequency": 1.8, "cubic_forces_at_classical_thermal_displacements_percent_of_harmonic": 13, "four_phonon_percent_of_heat_carrying_phonons_scattering": 14, "tunnelling_percent_of_conductivity": 12}, "ground_state": {"method": "r²SCAN", "program": "dft", "energy_above_hull_meV_per_atom": 0, "magnetic_order": "ferromagnetic", "kind_of_order_is_decided_in_this_method": false}, "notes_on_the_results": {"notes": ["The direction of the lowest principal value lies 6° from c.", "The conductivity would be 18% higher without four-phonon scattering, and unchanged in the relaxation-time approximation.", "Our own correction for the longest sound waves, which phono3py's mesh samples poorly, gives 17% of the conductivity.", "The grains' walls are taken to scatter every phonon. The conductivity in grains includes 0.34 W/(m K) of tunnelling, which was calculated again with the walls' scattering added to the modes' widths. The values by axis within one grain include tunnelling.", "Tunnelling isn't calculated again for the mean values without four-phonon scattering and with one isotope of each element, but is held at 0.34 W/(m K).", "By the fitted force constants, the lowest optical mode at Γ is 70 cm⁻¹, with 60% of its kinetic energy on Gd, 26% on O and 13% on P; and the lowest mode of the waves that double the cell, at q = (0, 0, 1/2), is 51 cm⁻¹, moving the atoms mostly along b, with 43% of its kinetic energy on O (10% on O6), 31% on Gd and 25% on P (14% on P2 and 11% on P1). A mode can be low because its atoms are heavy, so these shares needn't show which atom is held most loosely.", "A separate calculation of its harmonic spectrum, by frozen waves, found no imaginary mode at its own wavevectors.", "The remaining notes are on the crystal's structure and ground state.", "The magnetic order is undecided, since the lowest states are too close to rank with confidence."]}, "run_times": {"this_property": ["Drawing of randomly displaced supercells: 8 s on 4 vCPUs (Intel Xeon).", "r²SCAN single point, 74 runs (spin-polarised): from 17 s (144 atoms, 1 k-point) to 74 s (180 atoms, 4 k-points) on 16 vCPUs (AMD EPYC), summing to 47 min.", "PBEsol single point (36 atoms, 24 k-points, spin-polarised): 22 s on 4 vCPUs (AMD EPYC).", "PBEsol single point (36 atoms, 96 k-points, spin-polarised): 22 s on 16 vCPUs (AMD EPYC).", "PBEsol relaxation (36 atoms, 24 k-points, spin-polarised, 7 steps): 16 s on 16 vCPUs (AMD EPYC).", "PBEsol single point with band energies, 2 runs (36 atoms, 96 k-points, spin-polarised): 35 s (bands at 21 k-points) and 67 s (bands at 78 k-points) on 16 vCPUs (AMD EPYC).", "PBEsol DFPT permittivity and Born charges with their ground state (36 atoms, 24 k-points, further k-points of its own for the field's response, spin-polarised): 56 s on 16 vCPUs (AMD EPYC).", "phono3py and FourPhonon, phonon Boltzmann transport with three-phonon scattering and randomly sampled four-phonon processes, after a fit of force constants to given forces (36 atoms, 150 three-phonon q-points): 18 min on 16 vCPUs (AMD EPYC).", "Together these used 18 vCPU-hours."]}}